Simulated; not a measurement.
{"material": "amorphous Hf₀.₈Al₀.₂O₁.₉ on Si₃Ge", "family": "amorphous insulators on silicon, germanium and other cubic channels", "design": {"channel": "Si3Ge", "host": "Hf", "guest": "Al", "share": 0.2, "nitrogen": 0}, "what": "one periodic stack of amorphous Hf₀.₈Al₀.₂O₁.₉ and Si₃Ge(001), with two interfaces", "formula": "Al8Hf32Ge24O92Si64", "method": "A stack is periodic, with two abrupt interfaces on Si₃Ge(001), and has no native oxide, interlayer, hydrogen or fixed charge. The insulator has just enough extra anions to take the electrons of the faces' cut bonds. The channel is an unstrained, ordered cell of eight atoms, and not a random alloy. The insulator was melted and quenched between the faces by the learned potential PET-MAD, with every mass set to 25 u, under restraints that keep the channel whole, its back bonds free of anions, the anions apart and the film unpolarised. Then r²SCAN relaxed it for up to about eight steps at one k-point, with the channel's inner planes held, and lined up the two sides by the potentials at their atoms. The insulator's edges are medians over 6 cells of the glass alone, which PET-MAD quenched and r²SCAN relaxed. They are from PBE0 with 1/ε∞ of exact exchange, in one snapshot of PET-MAD's zero-point and 300 K vibrations. The channel's edges are HSE06's at r²SCAN's lattice, with the valence edge raised as spin–orbit coupling raises r²SCAN's. The code is our DFT code, but for the channel's lattice and spin–orbit shift and the glass's ε∞, which are VASP's.", "check_against_measurements": {"summary": "This method failed its check, against internal photoemission from one group on 12 channels and photoemission from seven groups on silicon. Between channels, a change in the insulator's conduction edge over the channel's valence edge was 0.68 eV off (root mean square), where 0.5 was allowed and predicting no change gives 0.70. A change of insulator was 0.69 eV off for electrons, against 0.64, and 0.87 for holes, against 0.92. Without silica, both were about twice as far off as predicting no change. Against internal photoemission, the conduction edges of insulators other than silica lay 0.5 eV too low on silicon, on average, and 0.5 eV too high on germanium. Barriers for holes were 0.7 eV too high on average, and Al₂O₃'s and HfO₂'s on silicon 0.9 to 2.3 eV too high. Nine of the alloy channels weren't compared, SiGe among them. The channel's gap, which the barrier for electrons subtracts, is unchecked, as are the density, the permittivity and the bonds.", "properties": {}}, "caveats": ["The potential feels no long-range field, and it sets where the ions near the interface end up, and so the interface's dipole. Melting eight pairs again in r²SCAN moved their mean barriers by up to 0.7 eV, and the standard errors leave that out.", "A stack has a gap if r²SCAN gives it over 0.3 eV at its one k-point. The others are averaged in, and the mean is unsound if they are the majority.", "By our own rule, a cell is partly crystallised if its cations' strongest Bragg peak is over half a perfect crystal's. Glassy ones have 0.15 to 0.4 of it, and some lie between.", "The hybrid's gaps of these glasses can miss those of real films by about 2 eV either way. Silica's is 9.9 eV against a measured 8.9 (Afanas'ev and Stesmans, 2000)."], "against_photoemission": "This very pair wasn't compared. In the check's HfO₂ on Si, the insulator's conduction edge over the channel's valence edge is 0.65 eV below the median of 3 series of measurements (whose values span 0.1 eV), and the barrier for holes is 1.12 eV above the median of 6 series of measurements (whose values span 0.6 eV). In the check's Hf₀.₉Si₀.₁O₂ on Si, the insulator's conduction edge over the channel's valence edge is 0.25 eV below one group's measured value, and the barrier for holes is 0.63 eV above one group's measured value. This design may miss by another amount.", "this_stack": {"electron_barrier_ev": 1.714, "hole_barrier_ev": 3.76, "r2scan_gap_at_one_k_point_ev": 1.122}, "mean_of_all_stacks": {"electron_barrier_ev": 1.538, "hole_barrier_ev": 3.936, "percent_with_a_gap": 100.0}, "partly_crystallised": false, "strongest_bragg_peak_of_the_cations": 0.179, "mean_atom_of_the_channel_faces": {"bonds_to_insulator_anions": 2.125, "bonds_to_insulator_cations": 0.0, "bonds_along_the_face": 0.0, "share_with_under_four_bonds": 0.0}, "largest_force_left_ev_angstrom": 0.085, "quench_ps": 13.8, "structure_from_learned_potential": {"lattice_angstrom": [[10.99, 0.0, 0.0], [0.0, 10.99, 0.0], [0.0, 0.0, 29.416]], "sites_fractional": [["Si", 0.0172, 0.0208, 0.4667], ["Si", 0.2321, 0.2172, 0.4766], ["Si", 0.9686, 0.4662, 0.4692], ["Si", 0.2604, 0.753, 0.4695], ["Si", 0.4608, 0.9631, 0.4693], ["Si", 0.7712, 0.2578, 0.4652], ["Si", 0.5147, 0.5094, 0.4699], ["Si", 0.724, 0.7163, 0.4703], ["Ge", 0.1257, 0.3642, 0.4267], ["Si", 0.3702, 0.119, 0.4243], ["Ge", 0.118, 0.8647, 0.4239], ["Si", 0.3756, 0.6199, 0.4229], ["Ge", 0.6183, 0.3647, 0.4232], ["Si", 0.8833, 0.1276, 0.4175], ["Ge", 0.6192, 0.867, 0.4249], ["Si", 0.8719, 0.6182, 0.4233], ["Si", 0.0038, 0.2521, 0.3726], ["Ge", 0.245, 0.9962, 0.375], ["Si", 0.9944, 0.7442, 0.3754], ["Ge", 0.2475, 0.4967, 0.3763], ["Si", 0.4941, 0.2425, 0.3756], ["Ge", 0.7478, 0.9976, 0.3756], ["Si", 0.4972, 0.7456, 0.3745], ["Ge", 0.7458, 0.4951, 0.3745], ["Si", 0.1236, 0.1264, 0.3269], ["Si", 0.3764, 0.3736, 0.3269], ["Si", 0.1236, 0.6264, 0.3269], ["Si", 0.3764, 0.8736, 0.3269], ["Si", 0.6236, 0.1264, 0.3269], ["Si", 0.8764, 0.3736, 0.3269], ["Si", 0.6236, 0.6264, 0.3269], ["Si", 0.8764, 0.8736, 0.3269], ["Si", 0.9986, 0.0014, 0.2812], ["Si", 0.2514, 0.2486, 0.2812], ["Si", 0.9986, 0.5014, 0.2812], ["Si", 0.2514, 0.7486, 0.2812], ["Si", 0.4986, 0.0014, 0.2812], ["Si", 0.7514, 0.2486, 0.2812], ["Si", 0.4986, 0.5014, 0.2812], ["Si", 0.7514, 0.7486, 0.2812], ["Ge", 0.1236, 0.3736, 0.2345], ["Si", 0.3764, 0.1264, 0.2345], ["Ge", 0.1236, 0.8736, 0.2345], ["Si", 0.3764, 0.6264, 0.2345], ["Ge", 0.6236, 0.3736, 0.2345], ["Si", 0.8764, 0.1264, 0.2345], ["Ge", 0.6236, 0.8736, 0.2345], ["Si", 0.8764, 0.6264, 0.2345], ["Si", 0.9986, 0.2486, 0.1868], ["Ge", 0.2514, 0.0014, 0.1868], ["Si", 0.9986, 0.7486, 0.1868], ["Ge", 0.2514, 0.5014, 0.1868], ["Si", 0.4986, 0.2486, 0.1868], ["Ge", 0.7514, 0.0014, 0.1868], ["Si", 0.4986, 0.7486, 0.1868], ["Ge", 0.7514, 0.5014, 0.1868], ["Si", 0.1236, 0.1264, 0.1401], ["Si", 0.3764, 0.3736, 0.1401], ["Si", 0.1236, 0.6264, 0.1401], ["Si", 0.3764, 0.8736, 0.1401], ["Si", 0.6236, 0.1264, 0.1401], ["Si", 0.8764, 0.3736, 0.1401], ["Si", 0.6236, 0.6264, 0.1401], ["Si", 0.8764, 0.8736, 0.1401], ["Si", 0.9998, 0.0056, 0.094], ["Si", 0.2482, 0.2552, 0.096], ["Si", 0.9985, 0.5068, 0.0909], ["Si", 0.2477, 0.7525, 0.093], ["Si", 0.4939, 0.0059, 0.0964], ["Si", 0.7538, 0.2542, 0.0917], ["Si", 0.5031, 0.4952, 0.0956], ["Si", 0.7585, 0.7455, 0.0934], ["Ge", 0.105, 0.3554, 0.0473], ["Si", 0.3885, 0.1486, 0.0515], ["Ge", 0.1326, 0.8941, 0.0454], ["Si", 0.371, 0.6126, 0.0526], ["Ge", 0.6269, 0.3795, 0.0434], ["Si", 0.8926, 0.1401, 0.0459], ["Ge", 0.6184, 0.8719, 0.0548], ["Si", 0.8912, 0.6445, 0.039], ["Si", 0.0033, 0.1952, 0.9784], ["Ge", 0.2602, 0.045, 1.0], ["Si", 0.0201, 0.786, 0.9907], ["Ge", 0.2674, 0.4636, 0.0041], ["Si", 0.5035, 0.2554, 0.9955], ["Ge", 0.7317, 0.0209, 0.0122], ["Si", 0.5089, 0.7258, 0.0128], ["Ge", 0.7359, 0.5287, 0.9954], ["O", 0.2044, 0.2999, 0.7874], ["O", 0.765, 0.3333, 0.8613], ["Al", 0.4403, 0.9115, 0.8582], ["O", 0.903, 0.5237, 0.8468], ["Hf", 0.5365, 0.0305, 0.5817], ["Hf", 0.8915, 0.3671, 0.8059], ["O", 0.7557, 0.4662, 0.9373], ["O", 0.5214, 0.3566, 0.8488], ["O", 0.7035, 0.47, 0.5703], ["O", 0.1515, 0.4688, 0.6904], ["Hf", 0.4748, 0.4367, 0.6835], ["Hf", 0.882, 0.98, 0.9051], ["O", 0.7983, 0.2561, 0.6023], ["Hf", 0.3889, 0.3818, 0.9068], ["Hf", 0.3224, 0.6584, 0.8167], ["O", 0.2633, 0.2324, 0.8812], ["Hf", 0.1614, 0.3001, 0.7179], ["O", 0.5143, 0.2505, 0.9365], ["O", 0.7409, 0.7808, 0.7799], ["Hf", 0.5389, 0.7155, 0.9175], ["O", 0.3847, 0.3603, 0.9821], ["O", 0.0056, 0.4997, 0.5219], ["Hf", 0.7354, 0.6585, 0.5784], ["O", 0.2836, 0.8204, 0.7836], ["Hf", 0.9028, 0.8036, 0.7376], ["O", 0.7034, 0.5499, 0.8082], ["O", 0.7942, 0.872, 0.8572], ["O", 0.6377, 0.0359, 0.6537], ["O", 0.2026, 0.4627, 0.5842], ["Hf", 0.7883, 0.9295, 0.6447], ["Hf", 0.2797, 0.2988, 0.5929], ["O", 0.0324, 0.0093, 0.8598], ["O", 0.5854, 0.7737, 0.7104], ["O", 0.7185, 0.0585, 0.7904], ["O", 0.1722, 0.7189, 0.8552], ["O", 0.5535, 0.8958, 0.903], ["O", 0.1548, 0.26, 0.6434], ["Hf", 0.9697, 0.2171, 0.6404], ["Al", 0.4243, 0.1762, 0.7267], ["O", 0.4748, 0.0898, 0.869], ["O", 0.0301, 0.1547, 0.7104], ["O", 0.0003, 0.5676, 0.9236], ["Al", 0.1348, 0.0341, 0.7274], ["O", 0.8153, 0.9602, 0.7161], ["Hf", 0.8256, 0.6881, 0.8344], ["O", 0.2661, 0.1301, 0.71], ["O", 0.1378, 0.728, 0.6126], ["O", 0.9794, 0.4034, 0.7442], ["O", 0.143, 0.1473, 0.9795], ["O", 0.7673, 0.7482, 0.522], ["O", 0.9602, 0.1931, 0.795], ["O", 0.6202, 0.6501, 0.9837], ["O", 0.6128, 0.5532, 0.6797], ["O", 0.62, 0.6121, 0.4812], ["O", 0.8584, 0.3702, 0.4875], ["Hf", 0.8544, 0.1, 0.5548], ["Hf", 0.5896, 0.0675, 0.9251], ["Al", 0.0889, 0.8014, 0.6604], ["O", 0.6095, 0.1277, 0.9933], ["O", 0.6967, 0.6625, 0.8856], ["O", 0.096, 0.685, 0.7051], ["Hf", 0.6356, 0.6155, 0.7466], ["O", 0.937, 0.41, 0.642], ["Al", 0.5348, 0.4718, 0.5722], ["O", 0.9317, 0.1296, 0.9372], ["O", 0.8401, 0.622, 0.7261], ["O", 0.5323, 0.9135, 0.8087], ["O", 0.9915, 0.3381, 0.965], ["O", 0.1446, 0.7204, 0.9715], ["O", 0.5064, 0.0147, 0.5173], ["Hf", 0.1252, 0.8881, 0.8177], ["O", 0.36, 0.8585, 0.4834], ["O", 0.725, 0.9844, 0.5774], ["Hf", 0.1191, 0.1832, 0.8329], ["O", 0.3712, 0.5877, 0.6731], ["O", 0.4854, 0.6843, 0.7815], ["O", 0.1604, 0.9424, 0.6745], ["O", 0.9073, 0.5952, 0.5892], ["O", 0.5189, 0.4642, 0.753], ["Al", 0.2387, 0.5981, 0.7077], ["O", 0.4532, 0.016, 0.7164], ["Hf", 0.5035, 0.7239, 0.6503], ["O", 0.9906, 0.2466, 0.5692], ["Hf", 0.1157, 0.6067, 0.5648], ["O", 0.0384, 0.9213, 0.7527], ["O", 0.5436, 0.6265, 0.5912], ["O", 0.9583, 0.8557, 0.9474], ["Hf", 0.6608, 0.209, 0.6458], ["O", 0.7439, 0.1793, 0.5102], ["O", 0.5729, 0.2014, 0.5878], ["Al", 0.3257, 0.0895, 0.894], ["O", 0.417, 0.7424, 0.8683], ["O", 0.2727, 0.2537, 0.5279], ["O", 0.5358, 0.2575, 0.6909], ["O", 0.7468, 0.2792, 0.7764], ["O", 0.472, 0.2148, 0.7829], ["O", 0.1995, 0.6877, 0.5135], ["Hf", 0.4484, 0.849, 0.7487], ["O", 0.3261, 0.4852, 0.8485], ["Hf", 0.633, 0.2029, 0.8253], ["Hf", 0.8823, 0.4072, 0.5717], ["O", 0.457, 0.8852, 0.6184], ["O", 0.9453, 0.9918, 0.5136], ["O", 0.6976, 0.7736, 0.6289], ["O", 0.0149, 0.3228, 0.8603], ["O", 0.1278, 0.1124, 0.4815], ["O", 0.4325, 0.7714, 0.9691], ["O", 0.179, 0.0556, 0.7884], ["O", 0.3567, 0.0454, 0.9501], ["O", 0.5087, 0.524, 0.9117], ["Hf", 0.9225, 0.4125, 0.9095], ["O", 0.3438, 0.3381, 0.7207], ["O", 0.441, 0.3923, 0.6135], ["O", 0.3564, 0.8063, 0.6905], ["O", 0.4722, 0.4563, 0.5186], ["O", 0.2785, 0.551, 0.7636], ["O", 0.8157, 0.2137, 0.6868], ["Hf", 0.9725, 0.5239, 0.6941], ["O", 0.9744, 0.7606, 0.8042], ["O", 0.7399, 0.9707, 0.9537], ["O", 0.3605, 0.1095, 0.6127], ["O", 0.2824, 0.958, 0.8635], ["O", 0.7138, 0.1044, 0.8791], ["O", 0.9298, 0.8125, 0.6669], ["Al", 0.6929, 0.9137, 0.8121], ["Hf", 0.6568, 0.4798, 0.8721], ["Hf", 0.8461, 0.13, 0.7454], ["O", 0.2593, 0.4968, 0.9399], ["Hf", 0.3384, 0.9836, 0.6611], ["O", 0.9221, 0.0448, 0.6211], ["Hf", 0.383, 0.3841, 0.7906], ["Hf", 0.1576, 0.6323, 0.9149]]}, "structure_after_r2scan": {"lattice_angstrom": [[10.99, 0.0, 0.0], [0.0, 10.99, 0.0], [0.0, 0.0, 29.416]], "sites_fractional": [["Si", 0.0151, 0.0217, 0.4646], ["Si", 0.229, 0.2168, 0.4742], ["Si", 0.965, 0.4674, 0.4673], ["Si", 0.2596, 0.7526, 0.4671], ["Si", 0.4586, 0.9631, 0.467], ["Si", 0.7698, 0.2575, 0.4624], ["Si", 0.5125, 0.5094, 0.4675], ["Si", 0.7218, 0.7151, 0.4686], ["Ge", 0.1238, 0.3659, 0.4268], ["Si", 0.3694, 0.12, 0.4237], ["Ge", 0.1151, 0.8642, 0.4233], ["Si", 0.3745, 0.6199, 0.4215], ["Ge", 0.6154, 0.3632, 0.4222], ["Si", 0.8828, 0.1281, 0.416], ["Ge", 0.619, 0.868, 0.4248], ["Si", 0.8709, 0.6199, 0.4225], ["Si", 0.0044, 0.2526, 0.372], ["Ge", 0.2443, 0.9962, 0.3745], ["Si", 0.9939, 0.7439, 0.3742], ["Ge", 0.2466, 0.4963, 0.3753], ["Si", 0.4926, 0.2414, 0.3742], ["Ge", 0.7471, 0.9972, 0.3749], ["Si", 0.4976, 0.7458, 0.3739], ["Ge", 0.7452, 0.4945, 0.374], ["Si", 0.1236, 0.1264, 0.3269], ["Si", 0.3764, 0.3736, 0.3269], ["Si", 0.1236, 0.6264, 0.3269], ["Si", 0.3764, 0.8736, 0.3269], ["Si", 0.6236, 0.1264, 0.3269], ["Si", 0.8764, 0.3736, 0.3269], ["Si", 0.6236, 0.6264, 0.3269], ["Si", 0.8764, 0.8736, 0.3269], ["Si", 0.9986, 0.0014, 0.2812], ["Si", 0.2514, 0.2486, 0.2812], ["Si", 0.9986, 0.5014, 0.2812], ["Si", 0.2514, 0.7486, 0.2812], ["Si", 0.4986, 0.0014, 0.2812], ["Si", 0.7514, 0.2486, 0.2812], ["Si", 0.4986, 0.5014, 0.2812], ["Si", 0.7514, 0.7486, 0.2812], ["Ge", 0.1236, 0.3736, 0.2345], ["Si", 0.3764, 0.1264, 0.2345], ["Ge", 0.1236, 0.8736, 0.2345], ["Si", 0.3764, 0.6264, 0.2345], ["Ge", 0.6236, 0.3736, 0.2345], ["Si", 0.8764, 0.1264, 0.2345], ["Ge", 0.6236, 0.8736, 0.2345], ["Si", 0.8764, 0.6264, 0.2345], ["Si", 0.9986, 0.2486, 0.1868], ["Ge", 0.2514, 0.0014, 0.1868], ["Si", 0.9986, 0.7486, 0.1868], ["Ge", 0.2514, 0.5014, 0.1868], ["Si", 0.4986, 0.2486, 0.1868], ["Ge", 0.7514, 0.0014, 0.1868], ["Si", 0.4986, 0.7486, 0.1868], ["Ge", 0.7514, 0.5014, 0.1868], ["Si", 0.1236, 0.1264, 0.1401], ["Si", 0.3764, 0.3736, 0.1401], ["Si", 0.1236, 0.6264, 0.1401], ["Si", 0.3764, 0.8736, 0.1401], ["Si", 0.6236, 0.1264, 0.1401], ["Si", 0.8764, 0.3736, 0.1401], ["Si", 0.6236, 0.6264, 0.1401], ["Si", 0.8764, 0.8736, 0.1401], ["Si", 0.0005, 0.0054, 0.0933], ["Si", 0.2479, 0.2567, 0.0958], ["Si", 0.9997, 0.5066, 0.0909], ["Si", 0.247, 0.7517, 0.0928], ["Si", 0.4937, 0.0053, 0.0961], ["Si", 0.7537, 0.2539, 0.0911], ["Si", 0.502, 0.4947, 0.0954], ["Si", 0.7561, 0.7464, 0.0928], ["Ge", 0.0997, 0.3512, 0.047], ["Si", 0.385, 0.1467, 0.051], ["Ge", 0.1319, 0.8917, 0.0439], ["Si", 0.3677, 0.6098, 0.0519], ["Ge", 0.6238, 0.3773, 0.0425], ["Si", 0.8898, 0.1372, 0.0444], ["Ge", 0.6132, 0.8686, 0.0531], ["Si", 0.8886, 0.6425, 0.038], ["Si", 0.9979, 0.1919, 0.9771], ["Ge", 0.2557, 0.0461, 0.9991], ["Si", 0.0144, 0.7844, 0.9899], ["Ge", 0.2626, 0.4582, 0.0049], ["Si", 0.4993, 0.253, 0.9948], ["Ge", 0.7261, 0.0178, 0.0115], ["Si", 0.5046, 0.7221, 0.0117], ["Ge", 0.7323, 0.5275, 0.9948], ["O", 0.1938, 0.2964, 0.786], ["O", 0.7529, 0.3279, 0.8583], ["Al", 0.4313, 0.908, 0.857], ["O", 0.8855, 0.5187, 0.8455], ["Hf", 0.5287, 0.0307, 0.5799], ["Hf", 0.8816, 0.3626, 0.804], ["O", 0.7512, 0.464, 0.936], ["O", 0.5125, 0.354, 0.8473], ["O", 0.6961, 0.4671, 0.5685], ["O", 0.1417, 0.4638, 0.6889], ["Hf", 0.4644, 0.4345, 0.6823], ["Hf", 0.8728, 0.9776, 0.9044], ["O", 0.7917, 0.253, 0.5997], ["Hf", 0.3811, 0.3795, 0.9068], ["Hf", 0.312, 0.6566, 0.8147], ["O", 0.2562, 0.2306, 0.8789], ["Hf", 0.1521, 0.2962, 0.7168], ["O", 0.5094, 0.2495, 0.9355], ["O", 0.7293, 0.7793, 0.7784], ["Hf", 0.5309, 0.7122, 0.9162], ["O", 0.3782, 0.355, 0.9809], ["O", 0.9994, 0.5012, 0.5203], ["Hf", 0.7277, 0.6557, 0.577], ["O", 0.273, 0.8182, 0.7808], ["Hf", 0.8901, 0.8014, 0.7358], ["O", 0.6903, 0.5492, 0.8065], ["O", 0.7856, 0.8697, 0.8555], ["O", 0.6304, 0.038, 0.6505], ["O", 0.1964, 0.4624, 0.5823], ["Hf", 0.7799, 0.9286, 0.6424], ["Hf", 0.2723, 0.2975, 0.5909], ["O", 0.0236, 0.0051, 0.8576], ["O", 0.5747, 0.77, 0.7082], ["O", 0.7088, 0.0555, 0.7889], ["O", 0.1628, 0.7183, 0.8529], ["O", 0.5451, 0.892, 0.9011], ["O", 0.1475, 0.257, 0.6411], ["Hf", 0.9627, 0.2132, 0.6381], ["Al", 0.4155, 0.1741, 0.7248], ["O", 0.4683, 0.0884, 0.8675], ["O", 0.0209, 0.1517, 0.7083], ["O", 0.0009, 0.5644, 0.919], ["Al", 0.1249, 0.0302, 0.7252], ["O", 0.8031, 0.9583, 0.7137], ["Hf", 0.8144, 0.6859, 0.8329], ["O", 0.2571, 0.1269, 0.7081], ["O", 0.1284, 0.7297, 0.6095], ["O", 0.9679, 0.4013, 0.7423], ["O", 0.1376, 0.1415, 0.9753], ["O", 0.7635, 0.7455, 0.5209], ["O", 0.9509, 0.1892, 0.7928], ["O", 0.6158, 0.6476, 0.9819], ["O", 0.6041, 0.5477, 0.678], ["O", 0.6194, 0.6096, 0.4793], ["O", 0.8542, 0.3716, 0.4846], ["Hf", 0.8471, 0.0967, 0.5524], ["Hf", 0.5801, 0.0633, 0.9246], ["Al", 0.0793, 0.7988, 0.6583], ["O", 0.6029, 0.125, 0.9918], ["O", 0.6886, 0.6603, 0.8845], ["O", 0.0876, 0.6805, 0.7019], ["Hf", 0.6241, 0.6124, 0.7452], ["O", 0.9286, 0.4056, 0.6407], ["Al", 0.5273, 0.4694, 0.57], ["O", 0.926, 0.127, 0.935], ["O", 0.8303, 0.6205, 0.7237], ["O", 0.5219, 0.9102, 0.807], ["O", 0.9861, 0.3345, 0.9622], ["O", 0.1372, 0.72, 0.9689], ["O", 0.5024, 0.0147, 0.5154], ["Hf", 0.1142, 0.8846, 0.8154], ["O", 0.3571, 0.8594, 0.4812], ["O", 0.7181, 0.981, 0.575], ["Hf", 0.1089, 0.1786, 0.8317], ["O", 0.3607, 0.5849, 0.6715], ["O", 0.4737, 0.6828, 0.7791], ["O", 0.1508, 0.94, 0.6723], ["O", 0.8988, 0.5921, 0.5882], ["O", 0.5069, 0.4623, 0.7514], ["Al", 0.2281, 0.5929, 0.7061], ["O", 0.4454, 0.0145, 0.714], ["Hf", 0.4946, 0.7224, 0.6479], ["O", 0.984, 0.2449, 0.5673], ["Hf", 0.1116, 0.607, 0.5621], ["O", 0.0284, 0.9168, 0.7499], ["O", 0.5355, 0.6237, 0.5892], ["O", 0.9505, 0.8539, 0.9467], ["Hf", 0.6522, 0.2108, 0.6434], ["O", 0.7412, 0.1797, 0.5076], ["O", 0.5666, 0.2015, 0.585], ["Al", 0.319, 0.0885, 0.8926], ["O", 0.4074, 0.739, 0.8667], ["O", 0.2689, 0.2542, 0.5258], ["O", 0.5245, 0.2547, 0.6884], ["O", 0.7373, 0.2755, 0.7739], ["O", 0.4627, 0.2125, 0.7809], ["O", 0.1987, 0.686, 0.5112], ["Hf", 0.4383, 0.8473, 0.7466], ["O", 0.3173, 0.485, 0.8473], ["Hf", 0.6236, 0.1995, 0.8249], ["Hf", 0.8753, 0.4057, 0.5703], ["O", 0.4505, 0.8841, 0.6165], ["O", 0.9421, 0.9917, 0.5113], ["O", 0.6888, 0.7719, 0.627], ["O", 0.0053, 0.3204, 0.8577], ["O", 0.1274, 0.1099, 0.48], ["O", 0.4272, 0.7682, 0.9681], ["O", 0.1672, 0.0526, 0.7858], ["O", 0.3524, 0.0434, 0.9484], ["O", 0.5006, 0.5216, 0.9098], ["Hf", 0.9177, 0.4111, 0.9082], ["O", 0.3339, 0.3348, 0.7193], ["O", 0.4331, 0.3909, 0.6116], ["O", 0.3478, 0.8059, 0.6878], ["O", 0.4674, 0.4562, 0.5159], ["O", 0.2675, 0.5472, 0.762], ["O", 0.8066, 0.2102, 0.6843], ["Hf", 0.9633, 0.5208, 0.692], ["O", 0.9637, 0.7572, 0.8019], ["O", 0.7315, 0.9685, 0.9523], ["O", 0.3539, 0.1077, 0.6102], ["O", 0.275, 0.9582, 0.8612], ["O", 0.705, 0.1002, 0.878], ["O", 0.9204, 0.8108, 0.6649], ["Al", 0.6825, 0.9119, 0.8114], ["Hf", 0.6502, 0.4772, 0.8711], ["Hf", 0.8353, 0.1281, 0.7434], ["O", 0.2529, 0.493, 0.9397], ["Hf", 0.3291, 0.9821, 0.6589], ["O", 0.9153, 0.0416, 0.6187], ["Hf", 0.3722, 0.3801, 0.79], ["Hf", 0.1578, 0.6311, 0.9134]]}, "definitions": "The barrier for holes is the channel's valence edge less the insulator's, and that for electrons is the insulator's conduction edge less the channel's. By our own rule, the glass's valence edge passes over one filled level for every 20 anions, which in oxides usually puts it 0.2 to 0.7 eV under the highest, and with nitrogen can put it further. Its conduction edge passes over up to as many empty levels that are spread over fewer than ten atoms.", "run_times": ["r²SCAN and HSE06 on the channel's crystal in our DFT code (8 atoms): 120 s on 16 vCPUs (Intel Xeon).", "melt, quench and vibrations of the glass with PET-MAD, 6 runs (116 atoms): 1,861 to 2,797 s each on 4 vCPUs (AMD EPYC).", "r²SCAN relaxation of the glass in our DFT code, 6 runs (116 atoms): 190 to 754 s each on 16 vCPUs (AMD EPYC, Intel Xeon).", "levels of the glass in our DFT code, once with HSE06 and twice with dielectric-dependent PBE0, 6 runs (116 atoms): 586 to 992 s each on 16 vCPUs (AMD EPYC, Intel Xeon).", "melt and quench of the insulator on the channel with PET-MAD, 10 runs (220 atoms): 552 to 1,518 s each on 16 vCPUs (AMD EPYC, Intel Xeon).", "r²SCAN relaxation of the stack in our DFT code, 10 runs (220 atoms): 154 to 469 s each on 16 vCPUs (AMD EPYC, Intel Xeon)."]}